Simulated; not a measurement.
{"formula": "IrSbSe", "space_group": "P2_13", "property": "point defect", "of": {"defect": "Sb vacancy"}, "method": {"name": "r²SCAN supercell at one k-point, searched from several starting structures in PBEsol, corrected for its size, and set against HSE06's band edges", "program": "VASP 6.6.1, with our DFT code for the band edges and the permittivity, and pydefect 0.10.1 for the correction", "known_error": "This sort of defect wasn't checked systematically, but donors' levels deeper than 0.1 eV were 0.4 eV from measured ones on average, and anion vacancies' 0.6 eV; formation energies were 0.5 eV off for Schottky and Frenkel pairs, nearly all in halides, and a like calculation of neutral oxygen vacancies was 0.8 eV off."}, "notes": ["The remaining notes are on the crystal's structure and ground state.", "The gap in r²SCAN is typically 20 to 30% too narrow, by our tests."], "caution": "Some of these results are doubtful; see the notes after them.", "structure": {"cell": {"a": 6.229}, "sites": [["Ir", "4a", 0.254, 0.254, 0.254], ["Sb", "4a", 0.626, 0.626, 0.626], ["Se", "4a", 0.8703, 0.8703, 0.8703]], "relaxed_in": "r²SCAN", "starting_structure": "a calculated one from the Materials Project"}, "values": {"host_band_gap_eV": 1.91, "stable_charges": [2, 1, 0, -1, -2], "further_charges_may_be_stable": true, "transition_levels": [{"charges": "+2/+1", "above_valence_band_eV": 0.17, "below_conduction_band_eV": 1.74}, {"charges": "+1/0", "above_valence_band_eV": 0.73, "below_conduction_band_eV": 1.17}, {"charges": "0/-1", "above_valence_band_eV": 1.03, "below_conduction_band_eV": 0.87}, {"charges": "-1/-2", "above_valence_band_eV": 1.26, "below_conduction_band_eV": 0.65}], "formation_energy_with_fermi_level_at_valence_band_top_eV": {"+2": 2.78, "+1": 2.94, "0": 3.67, "-1": 4.71, "-2": 5.97, "-3": 8.46}, "formation_energy_with_fermi_level_in_mid_gap_eV": 3.67, "growth_for_these_energies": {"favours_the_defect": "most", "chemical_potentials_from_elements_at_0_K_eV": {"Sb": -1.01}, "in_equilibrium_with": ["elemental Ir", "solid IrSe₂ from the Materials Project"]}, "opposite_growth": {"chemical_potentials_from_elements_at_0_K_eV": {"Sb": -0.17}, "in_equilibrium_with": ["solid IrSb₃ from the Materials Project", "solid Sb₂Se₃ from the Materials Project"], "adds_to_formation_energy_eV": 0.84}, "unpaired_electrons": {"+2": 1, "+1": 0, "0": 1, "-1": 0, "-2": 1}, "capture_of_a_carrier": {"charge_before": -1, "captures": "hole", "zero_phonon_line_eV": 1.03, "relaxation_energy_eV": 0.07, "mean_phonon_energy_meV": null, "huang_rhys_factor": null, "classical_barrier_to_nonradiative_capture_eV": null, "emission_peak_if_radiative_eV": 0.97, "emission_width_at_300_K_eV": 0.14}}, "ground_state": {"method": "r²SCAN", "program": "our DFT code", "energy_above_hull_meV_per_atom": 0, "magnetic_order": "none"}, "notes_on_the_results": {"notes": ["Charges from +3 to −3 were calculated, in a supercell of 48 atoms whose images lie 10.8 Å apart. There, at one mean-value k-point, away from Γ, VASP relaxed 23 defect structures with PBEsol, and then, with r²SCAN, the best at each charge that the defect held. A relaxation stops, often at its first step in the second functional, once it is predicted to gain under 4 meV more in the first or 8 meV in the second, and that gain is counted. One that runs out of steps may have up to 50 meV left. The size correction (after Kumagai and Oba) uses a static permittivity of 20.", "Aligned by the mean electrostatic potential, HSE06's valence-band top lies 0.27 eV below r²SCAN's, and its conduction-band bottom 0.17 eV above r²SCAN's, whose gap is 1.47 eV with the supercell's settings. These values leave out spin–orbit coupling, which narrows the ground state's gap by 0.07 eV. Unless it is said below, a deep level stays put while those edges move, so its depth changes by that edge's shift.", "At a charge of +1, its 3 nearest Ir (at first 2.61 Å away) move about 0.15 Å outwards, and its nearest Se (at first 2.64 Å away) moves about 0.3 Å inwards. At a charge of 0, with one unpaired electron and 61% of the atoms' spin on three Ir, its 3 nearest Ir (at first 2.61 Å away) move about 0.1 Å outwards, and its nearest Se (at first 2.64 Å away) moves about 0.25 Å inwards. At a charge of +2, with one unpaired electron and 77% of the atoms' spin on one Se and three Ir, its 3 nearest Ir (at first 2.61 Å away) move about 0.15 Å outwards, and its nearest Se (at first 2.64 Å away) moves by under 0.05 Å on average. At a charge of +3, its 3 nearest Ir (at first 2.61 Å away) move about 0.15 Å outwards, and its nearest Se (at first 2.64 Å away) moves about 0.1 Å outwards. At a charge of −1, its 3 nearest Ir (at first 2.61 Å away) move about 0.05 Å outwards, and its nearest Se (at first 2.64 Å away) moves about 0.2 Å inwards.", "At a charge of −1 the defect can capture a hole from the valence-band top, which frees 1.03 eV. The atoms then move, by 1.2 amu^½ Å in mass-weighted distance, and give 0.07 eV to phonons, so the emission peaks at 0.97 eV. Of that relaxation, 0.02 eV is the correction for the cell's size, mostly for the ions' polarisation beyond it. The motion and its forces are only those within the cell. They relax too little within the cell for the phonons' energy to be told from noise, but by a classical estimate the band is 0.14 eV wide at half its height at 300 K. As it came, that energy is 18 meV, for a Huang–Rhys factor of 3.6, which is only for information. The two states' parabolas cross 3.6 eV up, which is the classical barrier to capture without light. Any error in HSE06's gap passes into these energies. With so little relaxation the barrier can't be told from noise either. In our tests in GaN, this method's emission peaks were 0.15 to 0.9 eV too low.", "This method has missed carriers that trap themselves on low-spin Co in its oxides, so it may miss one on Ir here, and a level near a band edge may in truth be deeper. That near the valence-band top, and at so high a charge, (+2/+1) may not lie in the gap at all, given the error of the correction for the cell's size.", "The energy at a charge of +3 turns on whether one of its orbitals shifts with a band edge from r²SCAN to HSE06, so neither that nor its levels are settled. Whether a charge more positive than +2 is stable isn't known, since that turns on an energy that this method can't give.", "These numbers aren't settled, and are only for information. With the Fermi level at the valence-band top, the formation energy came out at 2.75 eV at a charge of +3. Counted from the valence-band top, the runs put the level (+3/+2) at 0.03 eV.", "At a charge of −3, where it isn't stable, the last carriers may be the band's own, which only so small a cell holds near the defect. The size correction reaches 1.8 eV, so the energy at a charge of −3 is less sure. The level (+2/+1) lies inside r²SCAN's own valence band, and would leave the gap if it moved with that edge to HSE06's. The charge −1 is stable by only 0.11 eV, which is within this method's error, so it may not be stable at all. Its structure at a charge of −2 isn't described here, and may differ by bonds that are broken or made.", "Another form of this crystal is 2 meV per atom lower, so this one may be unstable to a distortion that this supercell can't hold."]}, "run_times": {"this_property": ["Our DFT code, r²SCAN single point (12 atoms, 54 k-points): 10 s on 4 vCPUs (AMD EPYC).", "Our DFT code, HSE06 single point with band energies (12 atoms, 54 k-points, bands at 4 k-points): 95 s on 16 vCPUs (AMD EPYC).", "Our DFT code, r²SCAN single point with band energies (12 atoms, 5×5×5 k-mesh, bands at 4 k-points): 13 s on 4 vCPUs (AMD EPYC).", "Our DFT code, r²SCAN DFPT Γ-point phonons, permittivity and Born charges with their ground state (12 atoms, 54 k-points, further k-points of its own for the field's response): 41 s on 16 vCPUs (AMD EPYC).", "pydefect, finite-size charge corrections, 28 runs: 2 to 4 s each on 4 vCPUs, summing to 73 s.", "Its runs, timed or not, include those on the perfect crystal, and any on an element, but not those behind its hull of competing phases."]}}